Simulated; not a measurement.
{"formula": "Sc4Rh3Pt", "space_group": "R-3m", "property": "orbital make-up of the electronic states", "method": {"name": "r²SCAN, with Löwdin's projections of the states", "program": "our DFT code", "known_error": "In our tests on 61 crystals, our DFT code and VASP agreed within 0.05 eV on a centre and 1 point on a share nine times in ten, but another choice of orbitals often changes a share by 10 to 60% of itself, and typically moves a centre by 0.1 eV, or by 0.3 for an early metal's d and 0.7 for a metal's p."}, "notes": ["Our DFT code projects the states on free atoms' orbitals, made orthogonal by Löwdin's method, and our own script averages over energy, so counts and shares are approximate.", "A shell's centre is the mean energy of the middle 80% of its filled states, over all its element's atoms, and its marks are the means around their 10% and 90% points. Its count includes its share of the bonds, so a formally empty shell has one too.", "Energies are from the Fermi level, and states are counted down to −12 eV, or −17 for Sc 3d. A shell may have gaps between its marks, so its centre is a mean and needn't be a level. Weight in a distant band can pull a mark far out, and the centre too.", "Densities of states are of both spins, and are converged to about 5%, except beside narrow peaks and in dips. Those at the Fermi level are averaged over about 0.1 eV, so beside a steep edge they take in its tail.", "The rest of the states lies in shells that aren't named, such as most elements' outer s, or in no orbital, as between the atoms. Most metals' empty p shells aren't projected on, so their neighbours' counts and shares take in part of that weight.", "The d shell of Sc is wide enough to take in part of the neighbours' states, so its weight in the filled states and at the Fermi level can be too high.", "These states are calculated without spin–orbit coupling, which would split Pt 5d."], "values": {"filled_shells": {"Sc 3d": {"electrons_per_atom": 1.8, "centre_eV": -2.89, "lower_mark_eV": -4.7, "upper_mark_eV": -0.8}, "Rh 4d": {"electrons_per_atom": 8.4, "centre_eV": -2.93, "lower_mark_eV": -4.2, "upper_mark_eV": -1.8}, "Pt 5d": {"electrons_per_atom": 9.0, "centre_eV": -4.24, "lower_mark_eV": -4.9, "upper_mark_eV": -2.6}}, "states_at_the_fermi_level_per_eV_per_atom": 0.54, "mean_states_per_eV_per_atom_in_ranges_from_the_fermi_level": {"−1.5 to 0 eV": 0.36, "−0.3 to 0 eV": 0.42, "0 to 0.3 eV": 0.63, "0 to 1.5 eV": 0.89}, "shares_at_the_fermi_level_percent": {"Rh 4d": 37, "Sc 3d": 32, "Pt 5d": 7, "the rest": 23}, "states_at_the_fermi_level_per_eV_per_atom_of_its_element": {"Sc 3d": 0.35, "Rh 4d": 0.54, "Pt 5d": 0.31}}, "structure": {"cell": {"a": 4.567, "c": 22.36}, "sites": [["Sc", "6c", 0, 0, 0.1239], ["Sc", "6c", 0, 0, 0.374], ["Rh", "3a", 0, 0, 0], ["Rh", "6c", 0, 0, 0.2503], ["Pt", "3b", 0, 0, 0.5]], "relaxed_in": "r²SCAN", "starting_structure": "a calculated one from the Alexandria database"}, "ground_state": {"method": "r²SCAN", "program": "our DFT code", "energy_above_hull_meV_per_atom": 16, "magnetic_order": "none"}, "notes_on_the_results": {"notes": ["Within 1.5 eV of the Fermi level the density of states, per eV and atom and averaged over about 0.1 eV, is highest (1.64) at the upper end of that range. Within 1.5 eV of the Fermi level it is lowest (0.24) at −0.50 eV."]}, "run_times": {"this_property": ["Our DFT code, r²SCAN single point with density of states (8 atoms, 9×9×9 k-mesh, 17×17×17 k-mesh for the density of states): 29 s on 16 vCPUs (AMD EPYC)."]}}